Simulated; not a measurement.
{"title": "The residual resistivity of NiAl (CsCl type) with S on sites of Al, 6.1 for each 100 of all its sites, which is 12% of its Al sites", "composition, at.%": {"Ni": 50.0, "Al": 43.9, "S": 6.1}, "the perfect crystal": "NiAl (CsCl type), Pm-3m (221)", "series": ["The residual resistivity of NiAl (CsCl type) with S on sites of Al", "The residual resistivity of NiAl (CsCl type) with defects, about 6 for each 100 of all the crystal's sites", "The residual resistivity of aluminides with S on sites of Al, about 6 for each 100 of all the crystal's sites"], "method": "The Kubo–Greenwood formula, summed by our own script on the levels and velocities of plane-wave PAW DFT in VASP 6.6.1, in r²SCAN, PBEsol and LDA, all on structures that PBEsol relaxed at 400 eV on 2×2×2 k-points. Each method has one self-consistent run on each cell, on 8 other inequivalent k-points, at 400 eV, with a Gaussian smearing of 0.1 eV and the PBE PAW datasets Al, S and Ni. These cells have no spin, since PBEsol, begun with parallel moments, had kept none over 0.15 μB by the end of its relaxation, though its iterations can lose weak ones. A periodic cell conducts perfectly by itself, so each one's conductivity, as a mean over directions, was summed with an added scattering rate η of 0.1 to 0.5 eV (a Lorentzian's half width), and fitted to 1/(ρ + aη) + cη. The result is the cells' mean ρ, and the extrapolation is our own. The atoms are at rest, so it leaves out phonons, as well as grain boundaries, surfaces, spin–orbit coupling and localisation beyond the cell.", "structures found by": "Three supercells of different shapes each had 106 Ni and 106 Al sites. In each, 13 random Al atoms were replaced by S. Each cell was shaken and relaxed on the learned potential PET-MAD, and PBEsol then relaxed its atoms and its cell. The disorder is frozen in, and wasn't annealed. We didn't calculate whether the crystal would hold so much, or would hold it in this form, so a real film may instead have other defects, clusters or a second phase.", "our tests": "We compared about 680 of our results with about 3 defects for each 100 sites, in PBEsol, with the dilute limit by another method and program, which they needn't match exactly. In hosts with ample carriers, about 530 defects with no spin gave a median of 0.99 times that limit, with four fifths between 0.78 and 1.22 times, and all between 0.3 and 2.5. Another 70 weak scatterers, whose limit is under 5 µΩ·cm, gave 0.8 to 2.3 times, and 34 that were run with spin 0.2 to 1.9. In semimetals and other hosts with few carriers, 46 gave 0.1 to 3.3 times. That leaves out the cases that we call unresolved and ten whose guests lay in another place, and no larger amount was compared. The functionals share these errors, so their spread is no bound on them.", "lab check": "This method narrowly passed its lab check on crystals. r²SCAN (or PBEsol, for three with moments) was off by a factor of 1.32 on average, where our limit for passing is 1.35, against the measured residual resistivities of 21 crystals with 2 to 26% of vacancies or solutes. It gave 0.6 to 1.3 times the measured value, but 3.5 times for one nitride whose perfect crystal is unstable. It put in the right order all ten pairs that differ only in amount, and whose measured values differ by over 20%. None had interstitials or exchanged atoms, and none was of NiAl, TiN, Ru, Mo, Rh or Ir.", "doubts": ["Some of these results are doubtful; see the notes after them."], "results": {"r²SCAN": {"the residual resistivity, in µΩ·cm": 55.0, "the same from each cell alone, µΩ·cm": [57.3, 56.2, 51.4], "the same from η of 0.2 to 0.6 eV, µΩ·cm": 56.0, "the same for the perfect crystal, which should give zero, µΩ·cm": 0.3, "states at the Fermi level, per eV and atom": 0.37, "the perfect crystal's states there": 0.38}, "PBEsol": {"the residual resistivity, in µΩ·cm": 53.7, "the same from each cell alone, µΩ·cm": [56.2, 55.1, 50.0], "the same from η of 0.2 to 0.6 eV, µΩ·cm": 54.7, "the same for the perfect crystal, which should give zero, µΩ·cm": 0.3, "states at the Fermi level, per eV and atom": 0.39, "the perfect crystal's states there": 0.39}, "LDA": {"the residual resistivity, in µΩ·cm": 53.6, "the same from each cell alone, µΩ·cm": [56.5, 54.8, 49.6], "the same from η of 0.2 to 0.6 eV, µΩ·cm": 54.5, "the same for the perfect crystal, which should give zero, µΩ·cm": 0.3, "states at the Fermi level, per eV and atom": 0.38, "the perfect crystal's states there": 0.39}}, "the methods' range, as % of their mean": 3, "the resistivity over the number of defects for each 100 of all the sites, µΩ·cm": {"r²SCAN": 9.0, "PBEsol": 8.8, "LDA": 8.7}, "each element's rough share of the states at the Fermi level within the atoms' spheres, in r²SCAN, %": {"Ni": 88, "Al": 8, "S": 4}, "the relaxed cells, in PBEsol": {"density, g/cm³": 6.03, "the perfect crystal's density, g/cm³": 6.1, "swelling over the perfect crystal with as many sites, % by volume (unsure by 0.5 points or more)": 1.7, "the largest principal strain of any cell against the perfect crystal, at equal volumes, % (unsure by up to 2 points)": 0.4, "rms move of the atoms from their sites, Å": 0.18, "shortest and typical distance from an atom of the first element to the nearest of the second, Å": {"S–S": [2.94, 3.4], "S–Al": [2.28, 2.61], "S–Ni": [2.1, 2.21], "Al–Al": [2.73, 2.81], "Al–Ni": [2.33, 2.44], "Ni–Ni": [2.46, 2.79]}}, "the first cell": {"vectors, Å": [[0.031, -11.516, 5.77], [2.862, -5.736, -11.481], [14.365, 2.845, 2.896]], "atoms, Å": [["Al", 4.32, -10.08, -7.2], ["Al", 4.39, -15.86, -4.25], ["Al", 4.34, -12.97, -4.2], ["Al", 4.29, -12.99, -1.44], ["Al", 4.31, -10.07, -4.29], ["Al", 4.28, -10.06, -1.45], ["Al", 4.33, -10.13, 1.41], ["Al", 4.34, -10.18, 4.37], ["Al", 4.25, -7.14, -7.12], ["Al", 4.31, -7.14, -4.29], ["Al", 4.38, -7.12, -1.49], ["Al", 4.24, -7.2, 4.27], ["Al", 4.31, -4.32, -7.17], ["Al", 4.3, -4.32, -4.34], ["Al", 4.31, -4.3, -1.49], ["Al", 7.17, -10.02, -7.05], ["Al", 4.26, -12.98, 1.45], ["Al", 4.34, -1.47, -1.48], ["Al", 4.38, -1.47, 1.47], ["Al", 7.2, -15.87, -4.29], ["Al", 7.18, -12.97, -1.49], ["Al", 7.17, -10.08, -4.29], ["Al", 7.14, -10.04, -1.46], ["Al", 7.15, -9.99, 1.4], ["Al", 7.23, -10.17, 4.35], ["Al", 7.22, -7.18, -7.12], ["Al", 7.18, -7.22, -4.3], ["Al", 7.2, -7.2, -1.43], ["Al", 7.15, -7.21, 1.34], ["Al", 10.18, -12.97, -4.27], ["Al", 7.15, -4.36, -7.17], ["Al", 7.25, -4.28, -1.36], ["Al", 7.33, -4.29, 1.44], ["Al", 10.12, -10.01, -7.1], ["Al", 7.13, -1.49, -1.36], ["Al", 7.23, -1.47, 1.47], ["Al", 10.05, -7.19, -7.13], ["Al", 7.2, 1.38, 1.45], ["Al", 10.07, -13.06, -1.39], ["Al", 10.08, -10.05, -4.29], ["Al", 10.05, -10.13, 1.53], ["Al", 10.08, -7.19, -4.26], ["Al", 10.08, -7.19, -1.42], ["Al", 10.06, -7.2, 1.44], ["Al", 10.01, -7.11, 4.38], ["Al", 12.95, -12.92, -4.2], ["Al", 10.04, -4.34, -7.15], ["Al", 10.14, -4.32, -4.27], ["Al", 10.14, -4.35, -1.36], ["Al", 10.09, -4.35, 1.49], ["Al", 10.06, -4.32, 4.34], ["Al", 10.12, -1.47, -4.37], ["Al", 10.11, -1.49, 1.5], ["Al", 12.95, -7.2, -7.13], ["Al", 10.11, 1.37, 1.54], ["Al", 12.94, -12.95, -1.37], ["Al", 12.94, -10.06, -4.23], ["Al", 12.99, -10.05, -1.38], ["Al", 12.95, -10.08, 1.51], ["Al", 12.96, -10.12, 4.35], ["Al", 12.94, -7.2, -4.26], ["Al", 12.94, -7.22, -1.38], ["Al", 12.94, -7.23, 1.5], ["Al", 12.86, -7.2, 4.35], ["Al", 12.89, -7.23, 7.18], ["Al", 12.94, -4.34, -7.14], ["Al", 12.95, -4.32, -4.27], ["Al", 12.95, -4.34, -1.39], ["Al", 12.97, -4.38, 1.5], ["Al", 12.92, -4.35, 4.36], ["Al", 15.77, -10.09, -4.27], ["Al", 12.93, -1.45, -4.31], ["Al", 12.94, -1.5, -1.38], ["Al", 12.94, -1.45, 1.47], ["Al", 12.94, -1.47, 4.35], ["Al", 12.9, 1.41, 1.43], ["Al", 15.78, -4.36, -7.14], ["Al", 15.8, -10.05, -1.38], ["Al", 15.8, -10.1, 1.48], ["Al", 1.47, -12.98, 1.44], ["Al", 15.82, -7.19, -4.26], ["Al", 15.83, -7.21, -1.4], ["Al", 1.49, -10.05, -1.43], ["Al", 1.47, -10.19, 4.4], ["Al", 15.8, -4.34, -4.27], ["Al", 15.8, -4.34, -1.4], ["Al", 1.43, -7.18, -1.42], ["Al", 1.36, -7.12, 1.5], ["Al", 15.74, -1.45, -4.23], ["Al", 1.42, -4.31, -4.29], ["Al", 1.44, -4.34, -1.42], ["Al", 1.42, -4.34, 1.42], ["Al", 1.37, -1.42, -1.5], ["S", 3.74, -7.35, 1.6], ["S", 4.72, -4.44, 1.46], ["S", 7.61, -12.95, -4.29], ["S", 6.95, -7.17, 3.99], ["S", 7.54, -4.13, -3.95], ["S", 6.99, -12.75, 1.22], ["S", 9.98, -10.25, -1.3], ["S", 9.93, -9.57, 4.33], ["S", 9.8, -1.03, -1.69], ["S", 16.04, -13.05, -1.4], ["S", 1.2, -10.04, 1.58], ["S", 4.25, -13.03, -6.81], ["S", 4.62, -7.47, -10.03], ["Ni", 17.17, -8.61, -5.71], ["Ni", 17.14, -14.36, -2.85], ["Ni", 2.87, -14.42, -5.69], ["Ni", 2.83, -14.43, -2.88], ["Ni", 2.9, -11.51, -5.75], ["Ni", 2.87, -11.52, -2.87], ["Ni", 2.91, -11.57, -0.05], ["Ni", 2.92, -11.55, 2.9], ["Ni", 2.89, -8.6, -8.62], ["Ni", 2.89, -8.62, -5.72], ["Ni", 2.9, -8.58, -2.86], ["Ni", 2.96, -8.52, -0.09], ["Ni", 2.91, -8.86, 2.94], ["Ni", 2.77, -5.67, -8.57], ["Ni", 2.83, -5.72, -5.73], ["Ni", 2.84, -5.75, -2.87], ["Ni", 2.91, -5.78, 0.01], ["Ni", 3.09, -5.48, 2.71], ["Ni", 2.85, -2.9, -5.76], ["Ni", 2.85, -2.88, -2.87], ["Ni", 2.82, -2.81, -0.14], ["Ni", 2.87, -0.11, 0.05], ["Ni", 5.73, -14.42, -5.75], ["Ni", 5.76, -14.45, -2.82], ["Ni", 5.69, -11.52, -5.75], ["Ni", 5.7, -11.47, -2.82], ["Ni", 5.73, -11.51, -0.06], ["Ni", 5.8, -11.56, 2.85], ["Ni", 5.71, -8.55, -8.46], ["Ni", 5.7, -8.61, -5.71], ["Ni", 5.73, -8.62, -2.89], ["Ni", 5.72, -8.64, -0.06], ["Ni", 5.79, -8.77, 2.97], ["Ni", 5.76, -8.68, 5.74], ["Ni", 5.73, -5.82, -8.61], ["Ni", 5.72, -5.79, -5.75], ["Ni", 5.85, -5.68, -2.91], ["Ni", 5.81, -5.68, -0.06], ["Ni", 5.81, -5.62, 2.97], ["Ni", 5.71, -2.85, -5.79], ["Ni", 5.76, -2.92, -2.92], ["Ni", 5.71, -2.92, 0.06], ["Ni", 5.77, -2.92, 2.88], ["Ni", 5.76, -0.06, 0.03], ["Ni", 8.62, -14.44, -2.85], ["Ni", 8.66, -11.53, -5.74], ["Ni", 8.69, -11.49, -2.81], ["Ni", 8.6, -11.56, 0.01], ["Ni", 8.39, -11.71, 2.62], ["Ni", 8.64, -8.64, -5.68], ["Ni", 8.61, -8.62, -2.87], ["Ni", 8.68, -8.69, -0.01], ["Ni", 8.6, -8.6, 2.81], ["Ni", 8.74, -8.75, 5.95], ["Ni", 8.63, -5.76, -8.61], ["Ni", 8.61, -5.73, -5.67], ["Ni", 8.63, -5.77, -2.87], ["Ni", 8.65, -5.76, 0.01], ["Ni", 8.59, -5.81, 2.89], ["Ni", 8.58, -2.92, -5.74], ["Ni", 8.84, -2.79, -2.66], ["Ni", 8.72, -2.87, 0.02], ["Ni", 8.66, -2.88, 2.92], ["Ni", 8.68, -0.08, 0.08], ["Ni", 11.53, -14.43, -2.81], ["Ni", 11.55, -11.44, -5.63], ["Ni", 11.46, -11.47, -2.76], ["Ni", 11.49, -11.48, 0.01], ["Ni", 11.6, -11.6, 2.92], ["Ni", 11.53, -8.61, -5.68], ["Ni", 11.54, -8.62, -2.85], ["Ni", 11.51, -8.66, 0.07], ["Ni", 11.47, -8.66, 2.94], ["Ni", 11.46, -8.69, 5.75], ["Ni", 11.49, -5.78, -8.56], ["Ni", 11.51, -5.76, -5.71], ["Ni", 11.52, -5.76, -2.83], ["Ni", 11.52, -5.79, 0.07], ["Ni", 11.49, -5.78, 2.91], ["Ni", 11.48, -5.77, 5.8], ["Ni", 11.51, -2.92, -5.75], ["Ni", 11.53, -2.89, -2.85], ["Ni", 11.57, -2.96, 0.1], ["Ni", 11.53, -2.92, 2.92], ["Ni", 11.5, -0.07, 0.03], ["Ni", 11.52, -0.05, 2.92], ["Ni", 14.39, -14.39, -2.79], ["Ni", 14.37, -11.49, -2.82], ["Ni", 14.36, -11.49, 0.07], ["Ni", 14.36, -11.54, 2.94], ["Ni", 14.37, -8.63, -5.69], ["Ni", 14.39, -8.62, -2.84], ["Ni", 14.39, -8.62, 0.07], ["Ni", 14.43, -8.61, 2.96], ["Ni", 14.35, -8.64, 5.74], ["Ni", 14.36, -5.78, -5.69], ["Ni", 14.37, -5.78, -2.83], ["Ni", 14.38, -5.8, 0.04], ["Ni", 14.43, -5.82, 2.96], ["Ni", 14.37, -5.8, 5.79], ["Ni", 14.36, -2.9, -5.7], ["Ni", 14.35, -2.91, -2.83], ["Ni", 14.37, -2.92, 0.06], ["Ni", 14.34, -2.91, 2.9], ["Ni", 14.36, -0.03, 0.01], ["Ni", 14.37, -0.01, 2.9]]}, "notes_on_the_results": {"doubts": ["In the relaxation up to 7 of a cell's atoms on sites moved by over 0.6 Å, so many of its defects may have changed their form, and the name says only how they began.", "A relaxation stopped early, with forces of up to 0.09 eV/Å and pressures of up to 0.3 GPa."]}, "run_times": ["relaxations with the learned potential PET-MAD, and not DFT, 4 runs (212 atoms): 32 to 1,509 s each on 4 vCPUs (AMD EPYC).", "PBEsol test for moments, in VASP, 4 runs (212 atoms): 1,815 to 2,300 s each on 32 vCPUs (AMD EPYC, Intel Xeon).", "PBEsol relaxation, in VASP, 8 runs (212 atoms): 535 to 5,571 s each on 32 vCPUs (AMD EPYC, Intel Xeon).", "r²SCAN single point with optical matrix elements, in VASP, 6 runs (212 atoms): 2,509 to 4,347 s each on 32 vCPUs (AMD EPYC, Intel Xeon).", "PBEsol single point with optical matrix elements, in VASP, 6 runs (212 atoms): 1,619 to 5,370 s each on 32 vCPUs (AMD EPYC).", "LDA single point with optical matrix elements, in VASP, 6 runs (212 atoms): 1,559 to 3,003 s each on 32 vCPUs (AMD EPYC, Intel Xeon)."]}